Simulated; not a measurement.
{"material": "amorphous SiO₂/largely crystalline HfO₂ with an oxide layer of 50% B and 50% Lu", "family": "dipole layers between amorphous silica and largely crystalline hafnia", "design": {"dopant": "B", "codopant": "Lu", "share": 50}, "added_cations_1e14_per_cm2": {"B": 3.63, "Lu": 3.63}, "method": "Learned potentials made this structure. NEP89 quenched the two films, and PET-MAD relaxed them, and then, with every mass set to 25 u, melted the middle of the stack at 5000 K, held it at 3200 K for 4.5 ps, cooled it to 1400 K in 9 ps and then to 100 K, and relaxed it. r²SCAN at 500 eV (PAW, Γ point, dipole correction) then relaxed it for up to 12 steps, towards 0.12 eV/Å. Atoms tagged 0 stayed where the potentials put them, and those tagged 2 moved as one body. The undoped stacks' and crystalline oxides' values were calculated beforehand in the DFT code, with the same PAW files. A threshold shift is the vacuum step of a blank, which is the same stack with a layer of HfO₂, less this stack's.", "check_against_measurements": "This method missed its check: for six elements, differences between mean shifts were 0.32 V off, where 0.25 was allowed and predicting no change gives 0.44. That supports a large change's direction, and not its size. The other quantities are unchecked. No measured shift was compared for B. No measured shift was compared for Lu.", "limits": "There is no silicon channel, gate metal or fixed charge, and the layer was put at the interface by hand. The potentials have no explicit long-range electrostatics. PET-MAD's energies favour large dipoles more than r²SCAN's do, so it probably exaggerates differences between layers. The slab's free faces can set its gap. The melt's height is fixed by an assumed volume for each oxide, which the added thickness mostly repeats.", "note": "This is one small glass. Its step scatters from glass to glass by 0.6 to 1.2 V, depending on the layer, so only the mean of many is a prediction. A state's shares are as the DFT code divides it among the atoms, and another division would give other shares.", "zero_of_the_shifts": "The blank only adds HfO₂ to HfO₂, which should shift nothing, yet its vacuum step lies 0.26 ± 0.05 V from that of the stack with no layer, for an unknown cause. So the zero of these shifts is unsure by about that much, and those from the blank were mostly more negative than the measured ones. This layer's mean shift is negative from the blank and positive from the stack with no layer, so the calculation doesn't show which way it moves a threshold.", "threshold_shift_of_all_cells_V": {"mean": -0.141, "standard_error": 0.079, "cells": 125, "mean_from_the_stack_with_no_layer": 0.133}, "r2SCAN": {"vacuum_step_hafnia_less_silica_eV": -0.616, "slab_gap_eV": 3.286, "highest_filled_state_shares": {"O": 0.89, "Si": 0.0, "Hf": 0.03, "Lu": 0.08, "B": 0.0}, "lowest_empty_state_shares": {"O": 0.51, "Si": 0.49, "Hf": 0.0, "Lu": 0.0, "B": 0.0}, "threshold_shift_V": -0.674, "largest_force_left_eV_per_angstrom": 0.066, "dopants": {"B": {"effective_coordination_number": 2.97, "oxygen_bond_angstrom": 1.375, "share_of_its_oxygens_on_Si": 0.3, "share_of_its_oxygens_on_Hf": 0.4}, "Lu": {"effective_coordination_number": 5.13, "oxygen_bond_angstrom": 2.188, "share_of_its_oxygens_on_Si": 0.21, "share_of_its_oxygens_on_Hf": 0.79}}, "Si_O_Si_bridges": 44, "oxygens_on_one_Si": 7, "O_O_bonds": 0}, "structure_from_the_learned_potentials": {"cell_angstrom": [10.5, 10.5, 29.0], "elements": "O Si O Si O O O Si Si Si Si O O O O O O O Si O O O O O O O O Si Si O O O Si Si Si Si O O O O O Si O Si Si O O Si O O O Si Si Si O O Si O O O O O O O O O O Si Si O O Si O O O Hf Hf O O O O Hf Hf O O Hf O O O Hf Hf O Hf O O O O O O Hf Hf Hf O Hf Hf O O O O O O O O O Hf Hf Hf O O O O Hf Hf O O O Hf O O Hf O Hf Hf O Hf O O O O Hf O O O O Lu Lu O O O Lu O O O O B B O B O B Lu O O O", "tags": "00011100100010000111001100100010110000110000111000011111110011111011111012211122112222122111112111222211121111111112222122222211112121212212222211111111111111111111", "positions_angstrom": [[5.39, 8.342, 5.889], [2.246, 3.444, 5.972], [2.34, 6.485, 7.956], [2.587, 7.739, 11.862], [8.767, 5.256, 10.751], [6.902, 8.609, 14.212], [1.194, 2.421, 5.255], [0.856, 8.887, 6.471], [7.666, 5.429, 11.987], [4.861, 2.137, 6.587], [2.404, 6.354, 6.327], [0.125, 1.775, 7.58], [9.742, 9.154, 10.392], [1.341, 10.381, 6.033], [5.27, 7.155, 8.204], [6.27, 3.005, 6.599], [5.158, 4.375, 8.447], [3.456, 3.514, 10.242], [1.976, 0.928, 11.036], [5.092, 6.067, 14.182], [3.773, 2.955, 5.68], [7.704, 4.504, 8.483], [9.259, 9.142, 12.973], [6.076, 5.511, 11.783], [3.962, 6.274, 5.959], [1.108, 8.76, 8.068], [2.364, 7.861, 10.256], [6.443, 4.4, 7.452], [5.823, 9.786, 6.502], [7.312, 9.922, 5.913], [7.684, 0.362, 10.43], [1.628, 7.661, 5.732], [4.693, 5.538, 12.77], [6.606, 1.305, 11.22], [0.986, 2.712, 8.56], [5.941, 8.342, 9.06], [6.418, 5.698, 6.46], [5.719, 9.681, 8.131], [3.265, 0.131, 10.441], [0.94, 7.779, 12.298], [4.353, 1.982, 8.138], [0.433, 1.247, 6.076], [5.031, 0.62, 6.029], [8.786, 10.09, 6.466], [10.436, 9.153, 11.87], [5.108, 8.62, 10.419], [3.454, 9.0, 12.381], [1.553, 7.498, 8.97], [9.752, 8.802, 6.203], [9.444, 0.815, 5.614], [1.853, 4.984, 5.637], [2.83, 3.548, 11.771], [9.466, 5.109, 9.251], [4.377, 9.791, 11.276], [2.473, 1.996, 12.141], [3.561, 2.329, 18.057], [8.361, 8.037, 13.822], [5.886, 2.397, 10.251], [0.121, 3.906, 9.207], [8.699, 10.322, 8.081], [7.521, 8.324, 9.418], [8.321, 6.748, 12.723], [4.066, 4.03, 12.729], [10.483, 6.473, 9.158], [1.344, 1.716, 9.785], [2.088, 3.343, 7.571], [1.502, 4.438, 11.906], [8.432, 9.698, 9.562], [4.703, 3.063, 9.315], [7.339, 2.061, 12.455], [5.481, 0.309, 11.858], [5.295, 6.881, 6.602], [6.231, 4.047, 16.327], [7.837, 0.589, 23.741], [7.509, 9.339, 21.928], [4.701, 5.906, 19.663], [7.354, 0.544, 18.202], [0.88, 7.469, 19.973], [10.278, 0.594, 23.69], [4.98, 9.345, 21.732], [3.669, 0.444, 16.282], [2.42, 4.075, 18.011], [1.147, 4.089, 22.216], [2.586, 4.088, 23.743], [5.028, 7.593, 23.69], [8.983, 5.839, 23.316], [0.867, 4.132, 20.137], [7.837, 4.089, 23.745], [2.26, 2.339, 21.929], [10.314, 6.323, 16.216], [7.378, 7.659, 18.281], [8.434, 2.559, 17.086], [7.271, 4.098, 18.132], [6.203, 0.593, 20.076], [2.587, 0.588, 23.743], [4.934, 9.104, 15.48], [8.596, 9.326, 17.953], [0.868, 0.644, 20.091], [7.509, 2.34, 21.929], [3.732, 5.838, 23.318], [3.732, 9.337, 23.316], [6.397, 4.09, 22.218], [0.836, 5.616, 18.012], [10.266, 2.411, 19.599], [10.005, 5.782, 19.58], [2.259, 9.339, 21.928], [3.466, 6.009, 17.931], [8.719, 5.979, 17.679], [6.122, 5.857, 18.208], [3.61, 4.151, 19.707], [1.0, 2.481, 18.013], [6.155, 4.074, 20.041], [6.113, 2.296, 18.208], [6.919, 1.08, 16.102], [4.764, 2.317, 19.704], [1.146, 0.589, 22.217], [8.983, 2.339, 23.318], [10.278, 4.094, 23.687], [10.232, 2.346, 21.732], [0.943, 9.353, 18.2], [7.838, 7.589, 23.742], [1.147, 7.589, 22.215], [8.982, 9.339, 23.317], [2.587, 7.587, 23.741], [10.231, 9.348, 21.731], [10.231, 5.848, 21.731], [4.77, 9.321, 19.63], [8.93, 0.821, 19.437], [8.875, 7.547, 19.731], [2.08, 7.585, 18.227], [2.259, 5.838, 21.928], [9.99, 9.392, 19.532], [6.397, 7.589, 22.217], [6.168, 7.62, 20.043], [6.396, 0.588, 22.216], [8.891, 3.988, 19.426], [7.51, 5.838, 21.93], [10.278, 7.594, 23.687], [3.592, 7.671, 19.812], [3.732, 2.338, 23.318], [4.982, 2.345, 21.734], [5.027, 4.093, 23.689], [5.028, 0.59, 23.689], [4.981, 5.848, 21.733], [4.949, 5.703, 16.236], [4.827, 2.354, 16.337], [8.17, 2.589, 14.66], [6.125, 9.419, 18.141], [9.213, 7.518, 15.048], [0.015, 5.475, 12.838], [3.44, 4.05, 16.255], [0.945, 10.414, 11.81], [3.596, 9.018, 17.594], [6.486, 7.494, 16.3], [7.835, 2.093, 15.928], [6.113, 8.399, 15.36], [3.44, 6.426, 12.146], [4.094, 9.664, 16.43], [8.231, 4.22, 12.961], [7.876, 2.906, 13.388], [2.213, 0.604, 18.173], [3.655, 0.484, 19.741], [1.372, 7.455, 16.349], [0.225, 5.109, 14.77]]}, "structure_after_r2SCAN": {"cell_angstrom": [10.5, 10.5, 29.0], "elements": "O Si O Si O O O Si Si Si Si O O O O O O O Si O O O O O O O O Si Si O O O Si Si Si Si O O O O O Si O Si Si O O Si O O O Si Si Si O O Si O O O O O O O O O O Si Si O O Si O O O Hf Hf O O O O Hf Hf O O Hf O O O Hf Hf O Hf O O O O O O Hf Hf Hf O Hf Hf O O O O O O O O O Hf Hf Hf O O O O Hf Hf O O O Hf O O Hf O Hf Hf O Hf O O O O Hf O O O O Lu Lu O O O Lu O O O O B B O B O B Lu O O O", "tags": "00011100100010000111001100100010110000110000111000011111110011111011111012211122112222122111112111222211121111111112222122222211112121212212222211111111111111111111", "positions_angstrom": [[5.39, 8.342, 5.889], [2.246, 3.444, 5.972], [2.34, 6.485, 7.956], [2.67, 7.778, 11.807], [8.796, 5.201, 10.676], [7.224, 8.662, 14.13], [1.194, 2.421, 5.255], [0.856, 8.887, 6.471], [7.706, 5.463, 11.86], [4.861, 2.137, 6.587], [2.404, 6.354, 6.327], [0.125, 1.775, 7.58], [9.806, 9.167, 10.336], [1.341, 10.381, 6.033], [5.27, 7.155, 8.204], [6.27, 3.005, 6.599], [5.158, 4.375, 8.447], [3.468, 3.529, 10.225], [2.064, 1.0, 11.025], [5.341, 6.124, 13.999], [3.773, 2.955, 5.68], [7.704, 4.504, 8.483], [9.423, 9.208, 12.904], [6.123, 5.459, 11.598], [3.962, 6.274, 5.959], [1.108, 8.76, 8.068], [2.42, 7.914, 10.202], [6.443, 4.4, 7.452], [5.823, 9.786, 6.502], [7.312, 9.922, 5.913], [7.738, 0.377, 10.432], [1.628, 7.661, 5.732], [4.798, 5.573, 12.641], [6.667, 1.338, 11.206], [0.986, 2.712, 8.56], [5.941, 8.342, 9.06], [6.418, 5.698, 6.46], [5.719, 9.681, 8.131], [3.385, 0.241, 10.458], [1.034, 7.822, 12.227], [4.353, 1.982, 8.138], [0.433, 1.247, 6.076], [5.031, 0.62, 6.029], [8.786, 10.09, 6.466], [10.564, 9.185, 11.784], [5.144, 8.659, 10.428], [3.502, 9.049, 12.362], [1.553, 7.498, 8.97], [9.752, 8.802, 6.203], [9.444, 0.815, 5.614], [1.853, 4.984, 5.637], [2.839, 3.634, 11.752], [9.501, 5.115, 9.218], [4.452, 9.847, 11.295], [2.471, 2.088, 12.144], [3.952, 2.322, 17.848], [8.582, 8.001, 13.613], [5.906, 2.385, 10.221], [0.121, 3.906, 9.207], [8.699, 10.322, 8.081], [7.53, 8.334, 9.408], [8.295, 6.867, 12.431], [4.106, 4.098, 12.676], [10.504, 6.488, 9.133], [1.393, 1.734, 9.765], [2.088, 3.343, 7.571], [1.534, 4.556, 11.855], [8.458, 9.697, 9.562], [4.713, 3.06, 9.314], [7.417, 2.184, 12.368], [5.571, 0.342, 11.895], [5.295, 6.881, 6.602], [6.652, 4.016, 16.093], [8.294, 0.588, 23.506], [7.966, 9.338, 21.692], [5.112, 5.918, 19.444], [7.765, 0.538, 17.983], [1.319, 7.452, 19.742], [10.735, 0.592, 23.455], [5.437, 9.344, 21.496], [4.031, 0.435, 16.053], [2.825, 4.066, 17.805], [1.604, 4.088, 21.981], [3.043, 4.086, 23.508], [5.484, 7.592, 23.454], [9.44, 5.838, 23.081], [1.308, 4.129, 19.893], [8.294, 4.088, 23.51], [2.717, 2.338, 21.693], [10.704, 6.282, 16.054], [7.786, 7.657, 18.079], [8.814, 2.44, 16.888], [7.662, 4.06, 17.933], [6.644, 0.585, 19.837], [3.044, 0.587, 23.507], [5.209, 9.021, 15.292], [8.998, 9.316, 17.726], [1.3, 0.651, 19.849], [7.966, 2.339, 21.694], [4.188, 5.837, 23.082], [4.189, 9.336, 23.081], [6.854, 4.089, 21.982], [1.246, 5.612, 17.79], [10.686, 2.412, 19.373], [10.432, 5.788, 19.376], [2.716, 9.338, 21.693], [3.866, 6.017, 17.704], [9.127, 6.019, 17.451], [6.542, 5.822, 18.005], [4.051, 4.154, 19.475], [1.398, 2.488, 17.778], [6.604, 4.041, 19.813], [6.498, 2.281, 17.98], [7.245, 1.059, 15.858], [5.171, 2.307, 19.484], [1.603, 0.588, 21.982], [9.44, 2.338, 23.083], [10.735, 4.093, 23.451], [10.689, 2.345, 21.497], [1.325, 9.345, 17.974], [8.295, 7.588, 23.507], [1.604, 7.588, 21.979], [9.439, 9.338, 23.082], [3.044, 7.586, 23.505], [10.688, 9.347, 21.495], [10.687, 5.846, 21.496], [5.189, 9.322, 19.41], [9.354, 0.815, 19.205], [9.302, 7.553, 19.518], [2.479, 7.587, 17.998], [2.716, 5.836, 21.693], [10.397, 9.407, 19.314], [6.853, 7.588, 21.981], [6.593, 7.62, 19.812], [6.853, 0.587, 21.981], [9.328, 3.992, 19.154], [7.966, 5.837, 21.695], [10.735, 7.593, 23.452], [4.013, 7.671, 19.594], [4.189, 2.337, 23.083], [5.439, 2.343, 21.499], [5.484, 4.092, 23.454], [5.485, 0.589, 23.453], [5.437, 5.846, 21.497], [5.346, 5.664, 16.046], [5.209, 2.32, 16.115], [8.528, 2.586, 14.472], [6.517, 9.419, 17.893], [9.592, 7.168, 14.543], [0.029, 5.495, 12.931], [3.845, 4.032, 16.046], [1.048, 10.448, 11.737], [3.948, 9.038, 17.404], [6.84, 7.467, 16.127], [8.192, 2.042, 15.719], [6.417, 8.384, 15.225], [3.566, 6.488, 12.045], [4.421, 9.651, 16.226], [8.3, 4.338, 12.938], [8.048, 2.976, 13.286], [2.601, 0.606, 17.958], [4.08, 0.479, 19.52], [1.721, 7.468, 16.115], [0.614, 4.941, 14.74]]}, "run_times": ["melt and quench of 2 cells with the learned potential PET-MAD, 64 runs (164 atoms): 3,859 to 5,714 s each on 4 vCPUs (AMD EPYC, Intel Xeon).", "r²SCAN relaxation, 127 runs (164 atoms): 118 to 786 s each on 16 vCPUs (AMD EPYC, Intel Xeon).", "HSE06 single point, 4 runs (164 atoms): 453 to 815 s each on 16 vCPUs (AMD EPYC, Intel Xeon)."]}